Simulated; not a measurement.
{"formula": "C13H18N4O2S", "space_group": "P-1", "property": "band gap", "method": {"name": "HSE06, without phonons or spin–orbit coupling, but for the values that name the coupling", "program": "dft", "known_error": "In our tests on crystals of molecules or rare-gas atoms, HSE06's gap was 2 to 4.6 eV narrower than our G₀W₀'s and 3.8 narrower than one measured band gap, though 0.3 above one edge of absorption."}, "notes": ["Coordinates of k are in the reciprocal axes of the conventional cell."], "values": {"band_gap_eV": 4.38, "gap_type": "indirect", "valence_top_at": "zone-boundary point k = (0.5, 0.5, 0)", "conduction_bottom_at": "zone-boundary point k = (0.5, 0, 0.5)", "least_direct_gap_eV": 4.41, "least_direct_gap_at": "zone-boundary point k = (0.5, 0, 0.5)", "band_gap_with_spin_orbit_eV": 4.38}, "structure": {"cell": {"a": 7.439, "b": 9.208, "c": 11.617, "alpha": 80.27, "beta": 71.31, "gamma": 72.91}, "sites": [["C", "2i", 0.0315, 0.2864, 0.4481], ["C", "2i", 0.0762, 0.3206, 0.5464], ["C", "2i", 0.0662, 0.6668, 0.3414], ["C", "2i", 0.1542, 0.7345, 0.5382], ["C", "2i", 0.1909, 0.7879, 0.64], ["C", "2i", 0.187, 0.9518, 0.6317], ["C", "2i", 0.2396, 0.0378, 0.1277], ["C", "2i", 0.244, 0.4637, 0.8464], ["C", "2i", 0.2476, 0.9262, 0.0515], ["C", "2i", 0.2509, 0.6863, 0.3251], ["C", "2i", 0.2784, 0.4507, 0.0504], ["C", "2i", 0.2947, 0.7213, 0.4239], ["C", "2i", 0.3582, 0.266, 0.3214], ["H", "2i", 0.0296, 0.6449, 0.2638], ["H", "2i", 0.0449, 0.023, 0.623], ["H", "2i", 0.0973, 0.1215, 0.144], ["H", "2i", 0.1556, 0.4023, 0.1022], ["H", "2i", 0.2205, 0.3335, 0.5364], ["H", "2i", 0.2106, 0.5088, 0.6738], ["H", "2i", 0.2131, 0.9799, 0.7115], ["H", "2i", 0.2365, 0.6458, 0.9256], ["H", "2i", 0.2611, 0.9812, 0.2145], ["H", "2i", 0.2897, 0.5325, 0.1036], ["H", "2i", 0.3538, 0.0973, 0.0819], ["H", "2i", 0.2973, 0.9803, 0.5493], ["H", "2i", 0.3669, 0.3789, 0.3326], ["H", "2i", 0.3599, 0.6782, 0.2366], ["H", "2i", 0.4173, 0.1828, 0.3876], ["H", "2i", 0.4132, 0.3587, 0.0337], ["H", "2i", 0.4421, 0.2347, 0.2296], ["H", "2i", 0.4464, 0.2569, 0.6713], ["O", "2i", 0.1603, 0.2657, 0.3355], ["O", "2i", 0.4696, 0.7455, 0.4149], ["N", "2i", 0.2231, 0.5545, 0.7437], ["N", "2i", 0.2178, 0.7047, 0.7365], ["N", "2i", 0.2501, 0.5312, 0.9368], ["N", "2i", 0.2553, 0.836, 0.9909], ["S", "2i", 0.2595, 0.2752, 0.8528]], "relaxed_in": "r²SCAN+rVV10", "starting_structure": "a measured one from the Crystallography Open Database"}, "ground_state": {"method": "r²SCAN+rVV10", "program": "dft", "energy_above_hull_meV_per_atom": 223, "band_gap_eV": 3.52, "magnetic_order": "none"}, "notes_on_the_results": {"notes": ["Spin–orbit coupling doesn't change the gap in r²SCAN on this structure, and so is taken not to change HSE06's.", "The remaining notes are on the crystal's structure and ground state.", "Its volume ends 7% smaller than in the measured structure from which it began. The calculation leaves out thermal and zero-point expansion."]}, "run_times": {"this_property": ["HSE06 single point with band energies (76 atoms, 12 k-points, bands at 7 k-points): 89 s on 32 vCPUs (Intel Xeon).", "r²SCAN single point, 2 runs (76 atoms): 10 s (18 k-points) and 17 s (60 k-points) on 16 vCPUs (AMD EPYC).", "r²SCAN single point with band energies, 3 runs (76 atoms, 18 k-points): from 29 s (bands at 30 k-points) to 71 s (bands at 82 k-points) on 16 vCPUs, summing to 2.2 min.", "r²SCAN+SOC single point with band energies (76 atoms, 18 k-points, with a search for the band edges over many further k-points): 62 s on 16 vCPUs (Intel Xeon).", "Together these used 1.8 vCPU-hours.", "Of these, the runs added for a study of the band edges with spin–orbit coupling (methods run: r²SCAN, r²SCAN+SOC) used 59 vCPU-minutes.", "A calculation may also rest on runs that weren't added for it."]}}